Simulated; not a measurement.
{"formula": "Al", "space_group": "Fm-3m", "property": "sound speeds, the Debye temperature, and rough estimates of the thermal conductivity", "method": {"name": "Christoffel's equation for sound, starting from the crystal as relaxed in vdW-DF-cx", "program": "VASP 6.6.1", "run_in": "vdW-DF-cx", "by_quantity": ["Debye temperature, longitudinal speed of sound, transverse speed of sound: vdW-DF-cx, from the elastic constants"], "in_general": "The elastic constants, from strained cells in the ground state's own method, give the speeds and the Debye temperature. Cahill's model gives the conductivity of a glass, and Slack's formula a rough one for the crystal, with no scattering calculated and the anharmonicity guessed from Poisson's ratio. In our test on 51 measured crystals, with r²SCAN's elastic constants, Slack's was typically off by a factor of 2.6, either way. The ground state's own program gives the stresses. Our own scripts fit the elastic constants to them, and apply the published formulas."}, "structure": {"cell": {"a": 4.029}, "sites": [["Al", "4a", 0, 0, 0]], "relaxed_in": "vdW-DF-cx", "starting_structure": "a measured one from the Crystallography Open Database"}, "values": {"longitudinal_sound_speed_of_a_polycrystal_in_km/s": 6.7, "shear_sound_speed_of_a_polycrystal_in_km/s": 3.4, "Debye_mean_of_the_sound_speeds_in_km/s": 3.81, "highest_sound_speed_in_any_direction_in_km/s": 6.8, "lowest_sound_speed_in_any_direction_in_km/s": 3.19, "acoustic_impedance_of_a_polycrystal_in_MRayl": 18.3, "Debye_temperature_from_the_elastic_constants_in_K": 446, "least_lattice_thermal_conductivity_at_300_K_by_Cahill's_model_in_W/(m_K)": 0.99, "lattice_thermal_conductivity_at_300_K_by_Slack's_formula_in_W/(m_K)": null}, "notes_on_the_results": {"notes": ["Sound, from the elastic constants by VASP's vdW-DF-cx: in a polycrystal 6.70 km/s lengthwise and 3.40 in shear, from a bulk modulus of 80.7 GPa, a shear modulus of 31.6 GPa and a density of 2.74 g/cm³. Its acoustic impedance is 18.3 MRayl.", "The three waves' speeds in km/s are 6.56, 3.54 and 3.54 along a. Over all directions they range from 3.19 to 6.80.", "Debye temperature: 446 K, from a mean speed of 3.81 km/s, which is over the single crystal's directions and weights the slowest waves most.", "Cahill's model gives 0.99 W/(m K) at 300 K for the conductivity that its lattice would have as a glass, which is roughly the least that it could have.", "In vdW-DF-cx it is a metal, whose electrons carry and scatter heat, so Slack's estimate is left out."]}, "run_times": {"this_calculation": ["The learned potential PET-OMat, finite-difference Hessian to precondition DFT's relaxation, 2 runs (1 atom): 1 s each on 4 vCPUs (AMD EPYC).", "VASP, vdW-DF-cx relaxation in a fixed cell for the elastic constants, 2 runs (1 atom, 29×29×29 k-mesh, 1 step): 27 to 42 s each on 16 vCPUs.", "Together these used 19 vCPU-minutes."]}}